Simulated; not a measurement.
{"formula": "KCeCu2Cl8", "space_group": "P-1", "property": "band gap", "method": {"name": "HSE06, without phonons or spin–orbit coupling", "program": "dft", "known_error": "In our tests on 44 magnetic insulators of 3d metals, HSE06 missed the measured gap, mostly an edge of absorption, by 0.7 eV on average, and was usually too wide."}, "notes": ["Whether the gap is direct is judged in the zone of the magnetic cell, which is twice as large as the crystal's primitive cell and folds its bands.", "The remaining notes are on the crystal's structure and ground state.", "r²SCAN binds monovalent Cu in halides too weakly against divalent Cu and the metal, by 0.3 to 0.5 eV for each Cu atom in our tests against measurement. So it makes the real CuCl, CuBr and CuI unstable, and halides with less Cu too stable.", "r²SCAN+U can choose the wrong magnetic order, or give one to a crystal that really has none."], "structure": {"cell": {"a": 6.251, "b": 6.757, "c": 8.854, "alpha": 70.37, "beta": 80.41, "gamma": 81.95}, "sites": [["K", "1a", 0, 0, 0], ["Ce", "1g", 0, 0.5, 0.5], ["Cu", "2i", 0.4673, 0.5282, 0.8289], ["Cl", "2i", 0.1102, 0.488, 0.7859], ["Cl", "2i", 0.1378, 0.8647, 0.3466], ["Cl", "2i", 0.387, 0.3064, 0.4255], ["Cl", "2i", 0.4809, 0.7631, 0.9617]], "relaxed_in": "r²SCAN+U (U = 1 eV on Ce)", "starting_structure": "a calculated one from the Alexandria database"}, "values": {"band_gap_eV": 0.8, "gap_type": "indirect", "least_direct_gap_eV": 0.91, "sizes_of_the_largest_moments_within_atomic_spheres_μB": {"Cu": 0.37}}, "ground_state": {"method": "r²SCAN+U", "program": "dft", "energy_above_hull_meV_per_atom": 94, "band_gap_eV": 0.31, "magnetic_order": "antiferromagnetic"}, "run_times": {"this_property": ["HSE06 single point with band energies, 2 runs (24 atoms, 18 k-points, bands at 6 k-points, spin-polarised): 16 to 17 min each on 32 vCPUs (Intel Xeon).", "PBEsol+U single point, 2 runs (24 atoms, 4 k-points, spin-polarised): 16 to 32 s each on 4 vCPUs (Intel Xeon).", "PBEsol+U search for the lowest filling of the orbitals (24 atoms, 4 k-points, spin-polarised, light settings): 21 s on 4 vCPUs (Intel Xeon).", "Together these used 18 vCPU-hours."]}}